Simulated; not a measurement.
{"formula": "Ba6Bi2NF", "space_group": "Fm-3m", "property": "optical response and colour of a metal", "method": {"name": "r²SCAN+rVV10", "program": "dft", "known_error": "In our tests on 21 metals, its reflectance near 633 nm missed the measured one by 4 percentage points in the median, but by 19 to 28 in copper, TiN and AuAl₂, and in an earlier test by 38 in VN."}, "notes": ["The spectrum is that of independent particles, without local fields or spin–orbit coupling. The free electrons' damping isn't calculated, but taken as 0.1 eV. The transitions between bands are smeared by 0.1 eV, and their lifetimes, which would smooth peaks and dips, are left out.", "A reflectance is a flat surface's at normal incidence, and the colour is that of its mirror reflection in daylight. They and ε are means over polarisations. The film is free-standing and has that mean ε, and the sunlight is AM1.5G. The sphere is far smaller than the wavelength, and a value for a range is a mean over photon energy.", "The lowest plasmon is taken as the first energy at which ε₁ rises through zero with an ε₂ under 2, or under 5 if that zero is sharp. The strongest peak of energy loss can lie far higher."], "values": {"unscreened_plasma_energy_of_free_electrons_eV": 3.32, "lowest_plasmon_eV": 1.46, "interband_onset_eV": null, "width_of_clear_window_above_plasmon_eV": 0.0, "reflectance_percent": {"450 nm": 36, "550 nm": 28, "633 nm": 20, "650 nm": 18}, "permittivity_at_633_nm": {"ε1": 6.5, "ε2": 1.5}, "interband_ε2": {"0.5 eV": 18, "0.75 eV": 15, "1 eV": 7.1, "1.25 eV": 2.1, "1.5 eV": 1.0, "2 eV": 1.6, "3 eV": 11, "5 eV": 3.6}, "colour_CIELAB": {"L*": 59, "a*": -4, "b*": -12, "C*": 13}, "sunlight_absorbed_by_an_opaque_piece_percent": 61, "daylight_through_a_10_nm_film_percent": 61, "absorption_of_a_small_sphere_in_water_um2_per_um3": {"400 to 700 nm": 8.6, "700 to 1350 nm": 19}, "mean_interband_ε2_from_800_to_2500_nm": 8.2}, "structure": {"cell": {"a": 10.932}, "sites": [["Ba", "24e", 0.2433, 0, 0], ["Bi", "8c", 0.25, 0.25, 0.25], ["N", "4a", 0, 0, 0], ["F", "4b", 0.5, 0.5, 0.5]], "relaxed_in": "r²SCAN+rVV10", "starting_structure": "a calculated one from the Alexandria database"}, "ground_state": {"method": "r²SCAN+rVV10", "program": "dft", "energy_above_hull_meV_per_atom": 56, "magnetic_order": "none"}, "notes_on_the_results": {"notes": ["With the transitions between bands, the lowest plasmon lies at 1.46 eV, where the mean ε₁ rises through zero and ε₂, with the free electrons' part, is 1.4.", "Up to 8 eV, the mean ε₂ of the transitions between bands has local peaks of 11 at 3.0 eV, 6.9 at 5.5 eV and 3.8 at 7.6 eV. It is already over 1 at 0.3 eV, the lowest energy that is looked at, so no onset is given. But it falls under 1 higher up. Counting only energies below 5 eV, it stays there longest from 1.68 eV, and that stretch ends at 1.88 eV. It is over 1 at the plasmon, so no clear window, in which it would stay under 1, opens there.", "Between 0.5 and 5 eV, a small sphere of it in water absorbs with its most prominent peak at 1.31 eV, where its cross-section for each volume is 65 μm² per μm³ and ε is −3.1 + 2.1i. The sphere's plasmon needs ε₁ near −3.5 and a small ε₂."]}, "run_times": {"this_property": ["r²SCAN+rVV10 single point with independent-particle optics (10 atoms, 6×6×6 k-mesh, 173 bands, k·p interpolation between the k-points): 56 s on 4 vCPUs (AMD EPYC)."]}}